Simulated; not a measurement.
{"formula": "RbLaZnTe3", "space_group": "Cmcm", "property": "orbital make-up of the electronic states", "method": {"name": "r²SCAN+rVV10, with Löwdin's projections of the states", "program": "our DFT code", "known_error": "In our tests on 61 crystals, our DFT code and VASP agreed within 0.05 eV on a centre and 1 point on a share nine times in ten, but another choice of orbitals often changes a share by 10 to 60% of itself, and typically moves a centre by 0.1 eV, or by 0.3 for an early metal's d and 0.7 for a metal's p."}, "notes": ["Our DFT code projects the states on free atoms' orbitals, made orthogonal by Löwdin's method, and our own script averages over energy, so counts and shares are approximate.", "A shell's centre is the mean energy of the middle 80% of its filled states, over all its element's atoms, and its marks are the means around their 10% and 90% points. Its count includes its share of the bonds, so a formally empty shell has one too.", "In our tests against measurement (in arXiv:1505.05245 and arXiv:2007.11150), r²SCAN put the d states of Zn and Cd 1.6 to 3.2 eV too high.", "Energies are from the valence-band top, and states are counted down to −12 eV, or −17 for Rb 4p, La 5d, Zn 3d, Te 5s and Te 5p. A shell may have gaps between its marks, so its centre is a mean and needn't be a level. Weight in a distant band can pull a mark far out, and the centre too.", "The shares of the highest filled and the lowest empty state are means over any states that are degenerate with them. Those within 0.3 eV can differ, since a flatter band nearby can outweigh that state.", "The rest of the states lies in shells that aren't named, such as most elements' outer s, or in no orbital, as between the atoms. At the lowest empty state it is so large that the named shells are a poor description. Most metals' empty p shells aren't projected on, so their neighbours' counts and shares take in part of that weight.", "The d shell of La is wide enough to take in part of the neighbours' states, so its weight in the filled states can be too high.", "The f shell of La is empty in the free atom, so its count is mixed in from other states, and its weight in the filled states depends much on the projection.", "r²SCAN puts the empty f levels of La too low, so their share of the lowest empty states can be too high.", "These states are calculated without spin–orbit coupling, which would split Rb 4p and Te 5p.", "The remaining notes are on the crystal's structure and ground state.", "The gap in r²SCAN+rVV10 is typically 20 to 30% too narrow, by our tests.", "With spin–orbit coupling a gap in r²SCAN+rVV10 is usually too narrow, so it needn't be nearer the real one than the gap without."], "values": {"filled_shells": {"Rb 4p": {"electrons_per_atom": 6.0, "centre_eV": -10.86, "lower_mark_eV": -11.1, "upper_mark_eV": -10.4}, "La 5d": {"electrons_per_atom": 1.9, "centre_eV": null, "lower_mark_eV": null, "upper_mark_eV": -1.0}, "La 4f": {"electrons_per_atom": 0.2, "centre_eV": -0.83, "lower_mark_eV": -3.3, "upper_mark_eV": -0.2}, "Zn 3d": {"electrons_per_atom": 10.0, "centre_eV": -6.68, "lower_mark_eV": -6.7, "upper_mark_eV": -6.6}, "Te 5s": {"electrons_per_atom": 1.8, "centre_eV": -10.11, "lower_mark_eV": -10.9, "upper_mark_eV": -8.4}, "Te 5p": {"electrons_per_atom": 4.8, "centre_eV": -1.53, "lower_mark_eV": -3.3, "upper_mark_eV": -0.5}}, "shares_within_0.3_eV_of_the_valence_band_top_percent": {"Te 5p": 90, "La 4f": 5, "La 5d": 2, "Zn 3d": 1, "the rest": 2}, "shares_within_0.3_eV_of_the_conduction_band_bottom_percent": {"La 5d": 57, "Te 5p": 13, "La 4f": 4, "Te 5s": 2, "the rest": 25}, "shares_of_the_highest_filled_state_percent": {"Te 5p": 90, "La 4f": 7, "Zn 3d": 1, "the rest": 2}, "shares_of_the_lowest_empty_state_percent": {"La 5d": 36, "Te 5p": 13, "Te 5s": 8, "the rest": 43}}, "structure": {"cell": {"a": 4.533, "b": 15.812, "c": 12.129}, "sites": [["Rb", "4c", 0, 0.2549, 0.25], ["La", "4a", 0, 0, 0], ["Zn", "4c", 0, 0.54, 0.25], ["Te", "4c", 0, 0.9363, 0.25], ["Te", "8f", 0, 0.3665, 0.5696]], "relaxed_in": "r²SCAN+rVV10", "starting_structure": "a calculated one from the Open Quantum Materials Database"}, "ground_state": {"method": "r²SCAN+rVV10", "program": "our DFT code", "energy_above_hull_meV_per_atom": 14, "magnetic_order": "none"}, "notes_on_the_results": {"notes": ["Part of La 5d lies far down, among the s bands, which pull its lower mark down to −9.1 eV, and can pull its centre too, which comes out at −2.46 eV, so neither is given as a value.", "The highest energy at which Rb 4p holds most of the states is −10.62 eV, with no empty range between that and the next filled states."]}, "run_times": {"this_property": ["Our DFT code, r²SCAN+rVV10 single point with density of states (12 atoms, 108 k-points, 845-point k-mesh for the density of states): 71 s on 16 vCPUs (Intel Xeon)."]}}